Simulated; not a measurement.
{"property": "core-level binding energies and their shifts (XPS)", "surface": "Si(100)-(2×1), with one OH and one H on each dimer, and every OH on the same side of the row", "species": "Al(NMe2)3 (tris(dimethylamido)aluminium), after a reaction on the surface. It has become C6H19AlN3 (with H from the slab, bonded to the surface's O). Within the slab 1 O–H bond opened.", "structure_from": "r²SCAN+rVV10 in our DFT code relaxed it, after a search with a learned potential. That search was for the whole adsorbate and met this product on the way, so other products may lie lower, and the barrier to it wasn't calculated. In that functional it lies at -3.05 eV from the clean slab and the free adsorbate.", "series": ["Core levels of the products of the adsorption of compounds of Al on Si(100)-(2×1), with one OH and one H on each dimer, and every OH on the same side of the row, changing the ligands", "Core levels of the products of the adsorption of Al(NMe2)3 on Si(100), changing how the surface is ended"], "slab": "The slab was cut from the bulk crystal, with 7 atomic layers and an H-capped back. The lowest 2 layers and their H are held. The best arrangements from annealing with the learned potential PET-MAD-S were at most 0.01 eV lower in DFT. Here its cell has 56 Si, 42 H, 4 O, Al, 6 C and 3 N in all, on 1.18 nm², which makes 0.85 of the added species per nm². The clean face is metastable, as a rearranged form of a slab of 84 atoms lies about 0.8 eV lower in r²SCAN+rVV10.", "definition": "A binding energy is the energy that takes one electron out of that atom's core shell, with the other electrons relaxed and the nuclei held, as in the main line of an X-ray photoelectron spectrum (XPS). It counts from the clean face's vacuum level, with the substrate's own lines held where they are on the clean face, as spectra are aligned in practice. A measured spectrum counts from the sample's Fermi level, and so lies several eV lower, so it's the distances between the lines here, the substrate's included, that compare with one. A shift is this line less the other, so that a positive one is a higher binding energy. Its initial-state part is the change in the depth of the shell's Kohn–Sham level without a hole, and its final-state part is the rest, which is negative where the hole is better screened. Satellites, multiplets and vibrations are left out.", "method": "Plane-wave PAW DFT in VASP 6.6.1, in r²SCAN, HSE06 and PBEsol, all on that one structure, with a cutoff of 450 eV, real-space projectors, Gaussian smearing of 0.05 eV, a shifted 2×2 mesh, and the Coulomb kernel cut off across the vacuum. The PAW files are Si_GW, H, O, Al_GW, C and N_GW. Each energy is the difference of two self-consistent total energies, with and without the hole (ΔSCF). The hole is spherical and has no spin, and the rest of the core is frozen. The runs have no spin. The electron leaves the slab. Our own classical correction turns the thin slab, with a hole in every cell, into a thick solid with one hole. It treats the hole as a charge in a layered dielectric (after Komsa and Pasquarello, Phys. Rev. Lett. 110, 095505, 2013), whose permittivity is the slab's own answer to a field in r²SCAN. With a hole the bands' fillings are held, with few or no empty bands, so VASP's warnings of too few bands and of their order are expected. The energy is minimised until a step gains under 3 meV, or for at most 16 steps (twice, if those still gain over 30), in PBEsol from the ground state's orbitals, and then in each other functional from the last one's. That aims at the state which grows out of the ground state, though where the hole pulls an empty level down, electrons can drift into it. HSE06 took one point of that mesh, plus r²SCAN's change from there to the whole mesh. Charges are Bader's, from critic2, and count the hole's own. They're only a rough guide to a shift, since a hole makes its atom's basin swell, and the border between two atoms of one element moves easily. So a species' gain of Bader electrons overstates what the hole draws from the slab, most of all where its atom is bonded to the surface. A bond here is a distance within about 0.4 Å of the sum of two covalent radii. For H that is 0.3 Å, so a line's fragment may be named without an H that bridges to the surface.", "scale": "The calculation gives only differences, so each functional is made to match one measured line of each element, which no shift depends on: Al 2p3/2 at 72.7 eV from the Fermi level in aluminium (as given by Preobrajenski et al., 2021), with HSE06 made to match r²SCAN on AlCl3 gas instead; N 1s at 405.52 eV in NH3 gas (as given by Jana and Herbert, 2023); C 1s at 290.84 eV in CH4 gas (as given by Wang and Chong, 2025); O 1s at 539.9 eV in H2O gas (as given by Ozaki et al., 2016); Si 2p3/2 at 107.1 eV in SiH4 gas (our estimate from the 107.3 eV that Ozaki et al., 2016 give for Si 2p, which we take for the doublet's centre). ", "known_errors": "Our lab check was on bare and ended faces of Si, Ge, diamond and SiC, small organic molecules on Si and Ge, and bare III–V faces. r²SCAN missed 31 measured shifts between two lines of one element in one sample by 0.12 eV on average, or 25% of their mean size (HSE06 by 0.12 eV and PBEsol by 0.14 eV), and by 0.6 at most, and had the right sign in 24 of the 25 of 0.2 eV or more. It missed 6 distances between lines of unlike elements by 0.17 eV on average, or 0.06% (HSE06 by 0.16 eV and PBEsol by 0.24 eV), and by 0.3 at most. In a change of those from one species or surface to another it missed by 0.23 eV, or 25% of the changes' mean size. That met our own marks. It had no case like this one, with such a species on this sort of substrate, so these values' errors may be larger. The scale of Al is set in a metallic crystal, and carries over to other materials less well. On such scales r²SCAN's binding energies of gases were off from measurements by -0.1 to +0.1 eV for Sn, -1.2 to -0.3 eV for Ti, -1.1 to -0.3 eV for Cr, +0.3 to +0.4 eV for Fe and +0.2 to +0.9 eV for Co (at most 0.3%), and no other element was tested. A distance between such a line and another element's has that error too, and shifts between like compounds should be surer. On the molecules by which we chose the PAW files, r²SCAN's shifts differed on average from those of all-electron PySCF, whose whole core relaxes, by 0.15 eV for Al (6%; 6 molecules; 0.09 eV in the final-state part alone), 0.04 eV for N (1%; 8 molecules; 0.02 eV in the final-state part alone), 0.05 eV for C (1%; 10 molecules; 0.03 eV in the final-state part alone), 0.03 eV for O (2%; 8 molecules; 0.05 eV in the final-state part alone) and 0.18 eV for Si (7%; 6 molecules; 0.11 eV in the final-state part alone). In tests on a few insulators and semiconductors, a line moved by 0.03 eV on average and 0.16 at most with the holes twice as far apart, at the same coverage (21 holes, in PBEsol); by 0.03 eV on average and 0.10 at most with a thicker slab (9 holes, in PBEsol); by 0.01 eV on average and 0.08 at most with a finer k-mesh (15 holes, in PBEsol); by 0.03 eV on average and 0.13 at most with a cutoff of 600 eV and exact projectors (9 holes, in r²SCAN). No shift of a surface species from a free molecule was checked against measurements, and such a one also has the error of the face's vacuum level. The lines are for this coverage, and include the field of the species in the other cells. In three PBEsol tests outside metals, a quarter of the coverage moved a line by 0.14 to 0.37 eV, or 14 to 27% of the species' change to the vacuum level. A line also depends on its structure: bonds 0.02 Å shorter moved one molecule's Hf 4f by 0.22 eV.", "substrate": {"about": "Its own lines are of a hole on one atom near the clean slab's middle, which is only 6 Å under its outermost atoms, moved by their initial-state shifts to the mean of that element's atoms there.", "binding_energy_eV": {"Si 2p3/2": {"r²SCAN": 103.57, "HSE06": 103.68, "PBEsol": 103.71}}, "standard_deviation_of_those_atoms'_levels_in_r²SCAN_eV": {"Si": 0.15}, "electronic_permittivity_in_the_slab's_middle_in_r²SCAN": 11.2, "change_of_the_vacuum_level_from_the_clean_face's_in_r²SCAN_eV": -0.82}, "lines": [{"line": "Al 2p3/2", "atom": "Al1", "which_is": "Al in C6H19AlN3, bonded to 3 N, and to O of the surface", "atoms_like_it_with_itself": 1, "bond_lengths_ang": {"N": [1.8, 1.83, 2.01], "surface O": [1.72]}, "height_over_the_clean_face's_outermost_heavy_atom_ang": 1.5, "binding_energy_eV": {"r²SCAN": 77.99, "HSE06": 77.94, "PBEsol": 77.83}, "shifts": [{"from": "free Al(NMe2)3's Al bonded to 3 N", "eV": {"r²SCAN": -0.68, "HSE06": -0.74, "PBEsol": -0.73}, "initial-state_part_in_r²SCAN_eV": 0.43, "final-state_part_in_r²SCAN_eV": -1.11}], "in_r²SCAN": {"bader_charge_without_and_with_the_hole_e": [2.43, 2.81], "species'_gain_of_bader_electrons_with_the_hole": 0.18, "correction_for_the_hole's_images_already_included_eV": 3.16}}, {"line": "N 1s", "atom": "N2", "which_is": "N in C6H19AlN3, bonded to 2 C and Al", "atoms_like_it_with_itself": 1, "bond_lengths_ang": {"C": [1.44, 1.45], "Al": [1.8]}, "height_over_the_clean_face's_outermost_heavy_atom_ang": 2.3, "binding_energy_eV": {"r²SCAN": 402.53, "HSE06": 402.55, "PBEsol": 402.66}, "shifts": [{"from": "free Al(NMe2)3's N bonded to 2 C and Al", "eV": {"r²SCAN": -0.9, "HSE06": -0.9, "PBEsol": -0.93}, "initial-state_part_in_r²SCAN_eV": 0.11, "final-state_part_in_r²SCAN_eV": -1.01}], "in_r²SCAN": {"bader_charge_without_and_with_the_hole_e": [-1.5, -1.28], "species'_gain_of_bader_electrons_with_the_hole": 0.09, "correction_for_the_hole's_images_already_included_eV": 3.28}}, {"line": "N 1s", "atom": "N3", "which_is": "N in C6H19AlN3, bonded to 2 C and Al", "atoms_like_it_with_itself": 1, "bond_lengths_ang": {"C": [1.45, 1.46], "Al": [1.83]}, "hydrogen_bonds": ["accepted from O, 1.87 Å from the H"], "height_over_the_clean_face's_outermost_heavy_atom_ang": 1.8, "binding_energy_eV": {"r²SCAN": 402.73, "HSE06": 402.74, "PBEsol": 402.89}, "shifts": [{"from": "free Al(NMe2)3's N bonded to 2 C and Al", "eV": {"r²SCAN": -0.7, "HSE06": -0.71, "PBEsol": -0.71}, "initial-state_part_in_r²SCAN_eV": 0.5, "final-state_part_in_r²SCAN_eV": -1.2}], "in_r²SCAN": {"bader_charge_without_and_with_the_hole_e": [-1.48, -1.3], "species'_gain_of_bader_electrons_with_the_hole": 0.13, "correction_for_the_hole's_images_already_included_eV": 3.22}}, {"line": "C 1s", "atom": "C4", "which_is": "C in C6H19AlN3, bonded to 3 H and N", "atoms_like_it_with_itself": 4, "bond_lengths_ang": {"H": [1.09, 1.1, 1.1], "N": [1.45]}, "height_over_the_clean_face's_outermost_heavy_atom_ang": 2.4, "binding_energy_eV": {"r²SCAN": 290.24, "HSE06": 290.26, "PBEsol": 290.19}, "shifts": [{"from": "free Al(NMe2)3's C bonded to 3 H and N", "eV": {"r²SCAN": -0.81, "HSE06": -0.8, "PBEsol": -0.84}, "initial-state_part_in_r²SCAN_eV": 0.31, "final-state_part_in_r²SCAN_eV": -1.12}], "in_r²SCAN": {"bader_charge_without_and_with_the_hole_e": [0.41, -0.73], "species'_gain_of_bader_electrons_with_the_hole": 0.07, "range_of_the_like_atoms'_initial-state_shifts_from_this_one_eV": [0.0, 0.19], "correction_for_the_hole's_images_already_included_eV": 3.32}}, {"line": "C 1s", "atom": "C5", "which_is": "C in C6H19AlN3, bonded to 3 H and N", "atoms_like_it_with_itself": 2, "bond_lengths_ang": {"H": [1.09, 1.09, 1.09], "N": [1.48]}, "height_over_the_clean_face's_outermost_heavy_atom_ang": 1.7, "binding_energy_eV": {"r²SCAN": 291.16, "HSE06": 291.2, "PBEsol": 291.08}, "shifts": [{"from": "free Al(NMe2)3's C bonded to 3 H and N", "eV": {"r²SCAN": 0.12, "HSE06": 0.14, "PBEsol": 0.04}, "initial-state_part_in_r²SCAN_eV": 1.25, "final-state_part_in_r²SCAN_eV": -1.13}], "in_r²SCAN": {"bader_charge_without_and_with_the_hole_e": [0.31, -0.81], "species'_gain_of_bader_electrons_with_the_hole": 0.08, "range_of_the_like_atoms'_initial-state_shifts_from_this_one_eV": [0.0, 0.31], "correction_for_the_hole's_images_already_included_eV": 3.22}}, {"line": "N 1s", "atom": "N6", "which_is": "N in C6H19AlN3, bonded to H, 2 C and Al", "atoms_like_it_with_itself": 1, "bond_lengths_ang": {"H": [1.02], "C": [1.48, 1.48], "Al": [2.01]}, "height_over_the_clean_face's_outermost_heavy_atom_ang": 2.3, "binding_energy_eV": {"r²SCAN": 405.81, "HSE06": 405.88, "PBEsol": 405.84}, "shifts": [{"from": "free Al(NMe2)3's N bonded to 2 C and Al", "eV": {"r²SCAN": 2.38, "HSE06": 2.43, "PBEsol": 2.24}, "initial-state_part_in_r²SCAN_eV": 3.03, "final-state_part_in_r²SCAN_eV": -0.65}], "in_r²SCAN": {"bader_charge_without_and_with_the_hole_e": [-1.3, -1.26], "species'_gain_of_bader_electrons_with_the_hole": 0.1, "correction_for_the_hole's_images_already_included_eV": 3.3}}, {"line": "O 1s", "atom": "O7", "which_is": "surface O bonded to Si, and to Al of the species", "atoms_like_it_with_itself": 1, "bond_lengths_ang": {"Si": [1.61], "species Al": [1.72]}, "height_over_the_clean_face's_outermost_heavy_atom_ang": -0.1, "binding_energy_eV": {"r²SCAN": 534.96, "HSE06": 534.9, "PBEsol": 535.02}, "in_r²SCAN": {"bader_charge_without_and_with_the_hole_e": [-1.64, -0.95], "correction_for_the_hole's_images_already_included_eV": 2.86}}], "agreement_of_the_functionals": {"shifts_whose_sign_they_agree_on": 5, "shifts_whose_sign_they_disagree_on": 0, "other_shifts_within_0.1_eV_of_zero_in_one_or_more": 1, "their_mean_span": "0.07 eV, or 8% of the shifts' mean size"}, "clean_face's_top_atoms'_binding_energies_in_r²SCAN_eV": ["O bonded to H and Si, 0.0 Å deep: 536.60"], "structure": {"about": "In Å, with z along the outward normal. The atoms with lines are numbered, and the rest of the species and the slab's nearest atoms follow.", "cell_ang": [[10.872, 0.0, 0.0], [0.0, 10.872, 0.0], [0.0, 0.0, 25.0]], "atoms": ["Al1 0.00 0.00 0.00", "N2 1.10 -1.21 0.75", "N3 -1.77 -0.35 0.27", "C4 0.77 -2.61 0.90", "C5 -0.26 2.87 0.20", "N6 0.61 1.78 0.71", "O7 0.21 0.49 -1.64", "H 1.52 1.93 0.27", "C 0.75 1.85 2.18", "H -0.22 1.69 2.63", "H 1.43 1.07 2.51", "H 1.13 2.83 2.49", "H -0.29 2.82 -0.88", "H 0.12 3.85 0.51", "H -1.27 2.74 0.60", "C 2.50 -0.98 1.04", "H 3.15 -1.63 0.45", "H 2.74 -1.16 2.10", "H 2.79 0.05 0.81", "H 0.90 -2.96 1.94", "H -0.27 -2.79 0.61", "H 1.40 -3.24 0.26", "C -2.28 -0.88 1.53", "C -2.80 0.43 -0.41", "H -1.50 -1.41 2.07", "H -3.12 -1.57 1.36", "H -2.67 -0.08 2.18", "H -2.42 0.80 -1.37", "H -3.14 1.29 0.18", "H -3.68 -0.18 -0.62", "Si 0.62 -0.01 -3.11", "H -2.12 -1.76 -0.90", "H 2.70 -2.11 -1.71", "H 5.35 0.63 -1.67", "O 2.84 3.11 -1.51", "H 8.11 3.38 -1.67", "O -2.58 -2.45 -1.46", "H 0.01 -4.85 -1.68", "H 3.35 3.84 -1.15", "Si 1.55 1.77 -4.33", "Si -1.18 -0.97 -4.29", "Si 2.32 -1.73 -3.10", "Si 7.76 3.72 -3.09", "Si 5.02 0.99 -3.08", "Si 6.84 1.90 -4.28"]}, "run_times": ["the ground state of a slab in VASP, in PBEsol and then r²SCAN, with its answer to a field (112 atoms): 523 s on 16 vCPUs (AMD EPYC).", "the ground state of a slab in VASP, in PBEsol and then r²SCAN and then HSE06 (112 atoms): 587 s on 16 vCPUs (Intel Xeon).", "a core hole of a slab in VASP, in PBEsol and then r²SCAN, 7 runs (112 atoms): 238 to 366 s each on 16 vCPUs (AMD EPYC, Intel Xeon).", "a core hole of a slab in VASP, in PBEsol and then r²SCAN and then HSE06, 7 runs (112 atoms): 334 to 682 s each on 16 vCPUs (AMD EPYC)."]}